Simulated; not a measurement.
{"formula": "ZrNiSn", "space_group": "P6_3mc", "property": "optical response and colour of a metal", "method": {"name": "r²SCAN", "program": "dft", "known_error": "In our tests on 21 metals, its reflectance near 633 nm missed the measured one by 4 percentage points in the median, but by 19 to 28 in copper, TiN and AuAl₂, and in an earlier test by 38 in VN."}, "notes": ["The spectrum is that of independent particles, without local fields or spin–orbit coupling. The free electrons' damping isn't calculated, but taken as 0.1 eV. The transitions between bands are smeared by 0.1 eV, and their lifetimes, which would smooth peaks and dips, are left out.", "A reflectance is a flat surface's at normal incidence, and the colour is that of its mirror reflection in daylight. They and ε are means over polarisations. The film is free-standing and has that mean ε, and the sunlight is AM1.5G. The sphere is far smaller than the wavelength, and a value for a range is a mean over photon energy. The dip is the lowest clear local minimum from 390 to 750 nm, and its place is only rough."], "caution": "Some of these results are doubtful; see the notes after them.", "structure": {"cell": {"a": 4.31, "c": 6.894}, "sites": [["Zr", "2a", 0, 0, 0], ["Ni", "2b", "1/3", "2/3", 0.1423], ["Sn", "2b", "1/3", "2/3", 0.7564]], "relaxed_in": "r²SCAN", "starting_structure": "a calculated one from the Open Quantum Materials Database"}, "values": {"unscreened_plasma_energy_of_free_electrons_eV": null, "polarisation_of_plasmon_and_onset": "none, as they are those of the mean ε", "lowest_plasmon_eV": null, "interband_onset_eV": 0.52, "reflectance_percent": {"450 nm": 46, "550 nm": 50, "633 nm": 51, "650 nm": 52}, "permittivity_at_633_nm": {"ε1": 11, "ε2": 24}, "dip_in_reflectance": {"wavelength_nm": 430, "reflectance_percent": 45}, "interband_ε2": {"0.5 eV": 0.73, "0.75 eV": 17, "1 eV": 24, "1.25 eV": 15, "1.5 eV": 13, "2 eV": 23, "3 eV": 17, "5 eV": 13}, "colour_CIELAB": {"L*": 76, "a*": 0, "b*": 4, "C*": 4}, "sunlight_absorbed_by_an_opaque_piece_percent": 50, "daylight_through_a_10_nm_film_percent": 21, "width_of_hyperbolic_range_eV": 0.0, "absorption_of_a_small_sphere_in_water_um2_per_um3": {"400 to 700 nm": 10, "700 to 1350 nm": 3.0}, "mean_interband_ε2_from_800_to_2500_nm": 16}, "ground_state": {"method": "r²SCAN", "program": "dft", "energy_above_hull_meV_per_atom": 111, "magnetic_order": "none"}, "notes_on_the_results": {"notes": ["In this method it is a semimetal, whose few free carriers depend on how the Fermi level is smeared. Their plasma energy comes out about 1.5 eV (1.7 across c and 1.1 along c), which is too rough to count as a value, and the plasmon gets none either.", "Up to 8 eV, the mean ε₂ of the transitions between bands has local peaks of 28 at 0.9 eV, 27 at 1.8 eV and 9.4 at 6.6 eV. It first reaches 1 at 0.52 eV.", "At 633 nm, depending on the polarisation, it reflects 48% across c and 57% along c, a contrast of 9 points.", "The absorption of a small sphere of it in water has no strong, clear peak between 0.5 and 5 eV, but rises to 43 μm² per μm³ by 5 eV. The sphere's plasmon needs ε₁ near −3.5 and a small ε₂.", "From 4.36 eV to 4.96 eV, ε₁ is negative for one polarisation and positive for another, and that is the widest of several such stretches. But to count as hyperbolic it has to be larger in size than ε₂ in both, and no such range is 0.05 eV wide. Within that stretch it comes nearest at 4.52 eV, where ε is 1.2 + 13i across c and −1.3 + 13i along c.", "The remaining notes are on the crystal's structure and ground state.", "The crystal lies 111 meV per atom above another structure of this formula, one from the Materials Project in space group F-43m."]}, "run_times": {"this_property": ["r²SCAN single point with independent-particle optics (6 atoms, 700 k-points, 98 bands, k·p interpolation between the k-points): 1.8 min on 4 vCPUs (Intel Xeon)."]}}